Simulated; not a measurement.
{"formula": "Ag2ZnIn2S5", "space_group": "Cm", "property": "point defect", "of": {"defect": "Li on Zn's site"}, "method": {"name": "r²SCAN supercell at one k-point, searched from several starting structures in PBEsol, corrected for its size, and set against HSE06's band edges", "program": "VASP 6.6.1, with our DFT code for the band edges and the permittivity, and pydefect 0.10.1 for the correction", "known_error": "Twenty-four acceptors' levels were 0.26 eV from measured ones on average, and mostly too deep; formation energies were 0.5 eV off for Schottky and Frenkel pairs, nearly all in halides, and a like calculation of neutral oxygen vacancies was 0.8 eV off."}, "notes": ["Charges from +1 to −1 were calculated, in a supercell of 50 atoms whose images lie 9.9 Å apart. There, at one mean-value k-point, away from Γ, VASP relaxed nine defect structures with PBEsol, and then, with r²SCAN, the best at each charge that the defect held. A relaxation stops, often at its first step in the second functional, once it is predicted to gain under 4 meV more in the first or 8 meV in the second, and that gain is counted. One that runs out of steps may have up to 50 meV left. The size correction (after Kumagai and Oba) uses a static permittivity of 9.2 to 10.2 by axis.", "The remaining notes are on the crystal's structure and ground state.", "r²SCAN puts Cu's and Ag's filled d levels too high, so such a compound's gap is typically 0.6 to 1.1 eV too narrow, and can close."], "caution": "Some of these results are doubtful; see the notes after them.", "structure": {"cell": {"a": 20.972, "b": 3.984, "c": 5.849, "beta": 106.12}, "sites": [["Ag", "2a", 0, 0, 0], ["Ag", "2a", 0.2118, 0, 0.206], ["Zn", "2a", 0.4117, 0, 0.4127], ["In", "2a", 0.6032, 0, 0.6118], ["In", "2a", 0.8092, 0, 0.8003], ["S", "2a", 0.1066, 0, 0.8678], ["S", "2a", 0.3167, 0, 0.067], ["S", "2a", 0.5033, 0, 0.2746], ["S", "2a", 0.7061, 0, 0.4747], ["S", "2a", 0.903, 0, 0.6209]], "relaxed_in": "r²SCAN", "starting_structure": "a calculated one, made by putting other elements into a structure from the Materials Project or the Crystallography Open Database and relaxing it with the learned potential PET-OMat"}, "values": {"host_band_gap_eV": 1.24, "stable_charges": [0, -1], "transition_levels": [{"charges": "0/-1", "above_valence_band_eV": 0.12, "below_conduction_band_eV": 1.12, "kind": "probably a shallow acceptor"}], "formation_energy_with_fermi_level_at_valence_band_top_eV": {"0": 0.56, "-1": 0.68}, "formation_energy_with_fermi_level_in_mid_gap_eV": 0.06, "growth_for_these_energies": {"favours_the_defect": "most", "chemical_potentials_from_elements_at_0_K_eV": {"Li": -2.4, "Zn": -1.93}, "in_equilibrium_with": ["the phases into which the crystal would decompose, in its place", "solid ZnS from the Materials Project", "solid AgInS₂ from the Materials Project", "solid AgS₂ (structure by analogy)", "solid Ag₂S from the Materials Project", "solid LiInS₂ from the Materials Project"]}, "unpaired_electrons": {"0": 1, "-1": 0}}, "ground_state": {"method": "r²SCAN", "program": "our DFT code", "energy_above_hull_meV_per_atom": 21, "magnetic_order": "none"}, "notes_on_the_results": {"notes": ["Aligned by the mean electrostatic potential, HSE06's valence-band top lies 0.47 eV below r²SCAN's, and its conduction-band bottom 0.18 eV above r²SCAN's, whose gap is 0.60 eV with the supercell's settings. Unless it is said below, a deep level stays put while those edges move, so its depth changes by that edge's shift.", "At a charge of 0 the hole has a wide orbital made of the band's own states, so that hole's energy is counted from the valence-band top, and moves with it from r²SCAN to HSE06.", "At a charge of −1, it has 4 S at 2.34 to 2.48 Å, where Zn had 4 S at 2.28 to 2.41 Å. At a charge of 0, with one unpaired electron and 78% of the atoms' spin on five S and three Ag, it has 4 S at 2.37 to 2.48 Å, where Zn had 4 S at 2.28 to 2.41 Å.", "These energies put the crystal 21 meV per atom above its competing phases of other formulas, which is within the functional's error, so it is taken as level with them, which narrows the chemical potentials' range or fixes them.", "With the Fermi level at the valence-band top, the formation energy is 0.94 eV at a charge of +1. By these runs that charge is never stable, and in a larger cell the defect may not keep it.", "With the Fermi level less than 0.56 eV below the conduction-band bottom its energy is below zero, so it would form until it had pushed the Fermi level back.", "The level (0/−1) is probably shallow, since nearly all of its depth is the correction for the cell's size. Only the nearest neighbours are listed, so longer bonds may be left out."]}, "run_times": {"this_property": ["Our DFT code, r²SCAN single point (10 atoms, 40 k-points): 11 s on 4 vCPUs (Intel Xeon Platinum 8259CL).", "Our DFT code, HSE06 single point (10 atoms, 100 k-points): 4.2 min on 16 vCPUs (AMD EPYC).", "Our DFT code, r²SCAN single point with band energies (10 atoms, 100 k-points, bands at 4 k-points): 17 s on 4 vCPUs (AMD EPYC).", "Our DFT code, r²SCAN DFPT Γ-point phonons, permittivity and Born charges with their ground state (10 atoms, 160 k-points, further k-points of its own for the field's response): 12 min on 4 vCPUs (Intel Xeon Platinum 8124M).", "pydefect, finite-size charge corrections, 9 runs: 2 to 3 s each on 4 vCPUs (Intel Xeon), summing to 23 s.", "Its runs, timed or not, include those on the perfect crystal, and any on an element, but not those behind its hull of competing phases."]}}